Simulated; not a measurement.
{"formula": "BaNi2Sn2", "space_group": "P4/nmm", "property": "Bader charges", "method": {"name": "r²SCAN, with Bader's analysis of the density", "program": "our DFT code", "known_error": "In our tests on over 100 crystals, our DFT code's and VASP's mean charges of an element differed by 0.01 e in the median, and by about 0.3 e at most, in perchlorates, where our DFT code's match a calculation with all the electrons."}, "notes": ["Sites are numbered by element in the order of the structure's list, and are given only where an element's atoms differ by 0.05 e or more.", "A Bader charge is not an oxidation state: in a salt it's usually smaller, and in an alloy it also counts how the atoms share the space.", "Our own script averages the atoms' charges, and gives any maximum of the density on a bond between two like atoms of a non-metal or metalloid to those atoms.", "Electrons between the atoms, as in an electride, count as an atom's unless the density has a maximum there.", "The values leave out spin–orbit coupling."], "caution": "The crystal's structure or ground state is in some doubt; see the notes after the results.", "values": {"mean_charges_e": {"Ba": 1.23, "Ni": -0.48, "Sn": -0.13}, "charges_of_unlike_sites_e": {"Ni1": -0.41, "Ni2": -0.55, "Sn1": -0.07, "Sn2": -0.19}, "mean_basin_volumes_Å3": {"Ba": 25.2, "Ni": 17.9, "Sn": 25.0}}, "structure": {"origin_choice": 2, "cell": {"a": 4.591, "c": 10.522}, "sites": [["Ba", "2c", 0.25, 0.25, 0.2441], ["Ni", "2a", 0.75, 0.25, 0], ["Ni", "2c", 0.25, 0.25, 0.6249], ["Sn", "2b", 0.75, 0.25, 0.5], ["Sn", "2c", 0.25, 0.25, 0.8869]], "relaxed_in": "r²SCAN", "starting_structure": "a calculated one from the Open Quantum Materials Database"}, "ground_state": {"method": "r²SCAN", "program": "our DFT code", "energy_above_hull_meV_per_atom": 86, "magnetic_order": "none"}, "notes_on_the_results": {"notes": ["The remaining notes are on the crystal's structure and ground state.", "Another structure of this formula, one built by analogy with a form of BaNi₂Si₂, in space group Cmcm, lies 50 meV per atom below the crystal."]}, "run_times": {"this_property": ["Our DFT code, r²SCAN single point with Bader charges (10 atoms, 384 k-points): 40 s on 4 vCPUs (Intel Xeon)."]}}